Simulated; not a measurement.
{"material": "amorphous Sn₇₄Hf₂₆ oxide", "family": "amorphous oxide semiconductors", "design": {"base": "Sn", "second": "Hf", "second_percent": 26, "third": null, "third_percent": 0, "fourth": null, "fourth_percent": 0}, "nominal_atomic_percent": {"Hf": 8.67, "O": 66.67, "Sn": 24.67}, "method": "One cell of this glass, which learned potentials quenched from the melt and DFT then relaxed. One cell's values scatter about the glass's. Springs kept the hot anions from pairing. So fast a quench leaves more disorder than a real glass has, and the composition may really crystallise or unmix. VASP then calculated the cells in r²SCAN+rVV10 at one k-point, without spin. A learned potential proposes how the ions follow a strain or a field, and directions in which it slides are pinned. That can leave one cell's modulus a fifth too high. The moduli are Voigt's averages, an upper bound. Neighbours are counted within 1.32 times the cation's usual distance to its three nearest anions, and their means are over the cations. The mean bond length averages each kind of bond's median. The formation energy is from the elements' crystals and molecules, with no correction. The electrons' responses are plain r²SCAN's. The spectrum is of independent electrons on a finer mesh, with the empty bands raised by HSE06's shift. Tauc's line is fitted where α is 30,000 to 200,000 per cm, and no gap is given where it ends well below the cells' lowest transitions. The index is at 633 nm, from ε∞ in a finite field, with that spectrum's dispersion.", "check_against_measurements": {"summary": "Against measurements on dense films and bulk glasses of oxides and oxynitrides, this method's mean error, and its root-mean-square error in a change, were: density 1% low and 5% (45 cases); Young's modulus 18% low and 21% (29 cases); index 1% high and 3% (34 cases); dielectric constant κ 3% low and 37% (76 cases); Tauc gap 13% low and 23% (31 cases, and 1 with no value). Over amorphous materials of all sorts, they were 1% high and 2% for 50 bond lengths, and 1% high and 13% for 53 coordination numbers. No formation energy or thermal conductivity was compared.", "properties": {"density": {"bar": "met", "least_change_taken_as_resolved": "12%"}, "Young's modulus": {"bar": "missed, with an error in a change of 21% (23% among films), against a bar of 11% and 64% for predicting no change", "least_change_taken_as_resolved": "26%"}, "refractive index": {"bar": "missed, with an error in a change of 4.1% among films, against a bar of 3.5% and 19% for predicting no change", "least_change_taken_as_resolved": "7%"}, "dielectric constant κ": {"bar": "missed, with an error in a change of 37% (45% among films), against a bar of 15% and 90% for predicting no change", "least_change_taken_as_resolved": "57%"}, "mean bond length": {"bar": "missed, with an error in a change of 2.7% among films, against a bar of 2% and 22% for predicting no change", "least_change_taken_as_resolved": "4%"}, "mean coordination number": {"bar": "missed, with an error in a change of 13% (15% among films), against a bar of 10% and 69% for predicting no change", "least_change_taken_as_resolved": "17%"}}}, "atoms_in_the_cell": {"Hf": 9, "O": 68, "Sn": 25}, "density_g_per_cm3": 7.403, "youngs_modulus_gpa": 142.349, "mean_coordination": 6.088, "mean_bond_length_angstrom": 2.088, "formation_energy_ev_per_atom": -2.243, "bulk_modulus_gpa": 106.958, "shear_modulus_gpa": 55.684, "failures": [], "structure_from_the_learned_potential": {"cubic_cell_side_angstrom": 10.868, "positions_angstrom": {"Hf": [[9.952, 1.403, 7.701], [1.531, 1.266, 5.568], [10.525, 9.44, 4.704], [7.943, 6.908, 3.268], [4.198, 5.545, 2.339], [8.812, 1.323, 4.132], [0.789, 6.999, 7.212], [3.826, 2.067, 0.816], [2.562, 7.176, 10.541]], "O": [[4.301, 4.945, 8.553], [8.845, 6.001, 1.721], [6.779, 4.44, 9.639], [9.718, 6.167, 7.668], [2.981, 2.476, 9.73], [4.348, 7.675, 9.107], [2.934, 10.519, 5.469], [7.0, 8.827, 3.155], [7.164, 7.389, 10.415], [0.868, 9.352, 1.527], [4.071, 10.745, 8.287], [1.219, 0.962, 7.608], [0.86, 0.436, 10.653], [0.35, 2.902, 1.355], [4.856, 1.492, 2.607], [8.885, 5.728, 4.795], [1.807, 8.902, 9.518], [3.179, 3.899, 1.432], [8.6, 10.127, 4.724], [7.24, 2.389, 4.547], [4.23, 5.896, 0.241], [7.798, 4.44, 7.16], [2.577, 3.39, 6.698], [6.11, 9.687, 0.794], [6.921, 7.101, 5.027], [3.258, 2.048, 4.655], [4.973, 8.521, 5.939], [7.293, 0.745, 2.773], [10.016, 10.607, 8.898], [4.113, 7.239, 3.498], [1.352, 8.217, 4.066], [9.658, 0.502, 2.285], [9.508, 5.002, 10.371], [2.33, 6.56, 1.607], [10.271, 0.849, 5.748], [5.909, 0.054, 5.528], [0.24, 7.221, 0.315], [9.119, 9.011, 0.647], [10.004, 3.264, 6.625], [2.883, 4.799, 3.873], [8.042, 8.47, 6.827], [3.699, 0.223, 10.798], [6.377, 6.547, 7.914], [6.362, 9.847, 8.656], [5.983, 2.153, 8.844], [9.649, 8.167, 9.192], [0.272, 5.218, 2.867], [6.134, 6.56, 2.111], [0.721, 5.654, 5.869], [8.86, 2.582, 9.03], [8.0, 0.501, 7.362], [5.245, 2.531, 6.473], [8.012, 3.185, 1.296], [0.085, 8.69, 6.445], [2.725, 7.408, 6.483], [9.76, 7.992, 3.362], [1.813, 6.04, 8.869], [9.438, 3.258, 3.504], [4.153, 9.698, 3.309], [2.343, 1.559, 2.19], [3.897, 8.493, 0.573], [0.84, 0.071, 3.954], [5.065, 5.223, 6.118], [0.911, 2.918, 4.481], [5.681, 2.762, 0.709], [0.513, 3.422, 8.853], [7.822, 0.617, 10.536], [5.336, 4.174, 3.427]], "Sn": [[5.945, 3.953, 7.733], [7.305, 2.529, 10.346], [7.952, 10.458, 1.337], [0.739, 0.479, 1.884], [8.344, 9.605, 8.471], [9.638, 4.318, 8.438], [5.865, 0.725, 7.471], [2.359, 0.556, 9.23], [4.404, 0.524, 4.25], [2.372, 4.033, 8.556], [3.191, 8.542, 4.793], [5.225, 8.435, 2.136], [9.062, 6.948, 10.742], [9.717, 4.16, 1.593], [0.059, 9.372, 10.429], [1.692, 3.568, 2.731], [10.389, 4.372, 4.943], [5.756, 6.138, 9.907], [0.641, 7.343, 2.378], [6.879, 9.144, 5.25], [7.981, 6.369, 6.582], [4.854, 9.606, 9.993], [6.493, 2.698, 2.692], [4.557, 6.936, 7.147], [3.984, 3.808, 5.249]]}}, "structure_relaxed_by_dft": {"cubic_cell_side_angstrom": 10.829, "positions_angstrom": {"Hf": [[9.793, 1.246, 7.637], [1.59, 1.334, 5.597], [10.511, 9.639, 4.595], [8.174, 6.98, 3.297], [4.131, 5.532, 2.182], [8.336, 1.341, 4.66], [0.637, 7.081, 7.252], [3.787, 2.107, 0.702], [2.577, 7.203, 10.47]], "O": [[4.128, 4.931, 8.37], [8.769, 6.0, 1.686], [6.759, 4.506, 9.687], [9.554, 6.064, 7.676], [2.975, 2.453, 9.586], [4.452, 7.727, 9.114], [3.04, 10.562, 5.497], [7.109, 8.736, 2.95], [7.535, 7.374, 9.932], [0.921, 9.345, 1.434], [4.136, 10.749, 8.222], [1.138, 0.885, 7.599], [0.755, 0.522, 10.55], [0.178, 2.678, 1.58], [4.854, 1.409, 2.45], [8.905, 5.736, 4.802], [1.896, 9.062, 9.415], [3.042, 3.918, 1.341], [8.473, 9.988, 4.834], [6.72, 2.481, 4.629], [4.047, 5.783, 0.008], [7.719, 4.282, 7.092], [2.471, 3.284, 6.581], [6.192, 9.597, 0.679], [6.935, 7.097, 4.935], [3.261, 2.123, 4.481], [4.968, 8.419, 6.056], [7.312, 0.814, 2.934], [9.651, 10.43, 8.787], [4.286, 7.186, 3.46], [1.452, 8.314, 4.038], [9.695, 10.827, 2.619], [9.525, 4.815, 10.409], [2.429, 6.625, 1.635], [10.287, 0.745, 5.667], [5.896, 0.02, 5.498], [0.393, 7.117, 0.398], [9.053, 9.021, 0.315], [10.0, 3.146, 6.651], [2.84, 4.827, 3.81], [7.912, 8.298, 6.997], [3.687, 0.244, 10.727], [6.264, 6.327, 7.928], [6.517, 10.031, 8.674], [6.023, 2.175, 8.876], [10.099, 7.942, 9.082], [0.243, 5.136, 2.854], [5.973, 6.565, 1.446], [0.666, 5.625, 5.973], [8.834, 2.47, 9.036], [7.909, 1.027, 6.789], [5.054, 2.569, 6.592], [7.877, 3.333, 1.388], [0.024, 8.697, 6.293], [2.647, 7.433, 6.496], [9.855, 8.01, 3.306], [1.794, 6.134, 8.811], [9.187, 3.153, 3.75], [4.282, 9.645, 3.36], [2.348, 1.551, 2.053], [3.887, 8.528, 0.538], [1.074, 0.163, 3.915], [5.049, 5.261, 6.013], [0.874, 2.899, 4.462], [5.604, 2.889, 0.678], [0.528, 3.481, 8.919], [7.916, 0.782, 0.059], [5.264, 4.242, 3.298]], "Sn": [[5.87, 4.0, 7.799], [7.302, 2.572, 10.39], [7.971, 10.349, 1.553], [0.674, 0.528, 1.892], [8.25, 9.021, 8.846], [9.589, 4.204, 8.417], [5.883, 0.84, 7.404], [2.352, 0.51, 9.151], [4.434, 0.582, 4.188], [2.31, 4.035, 8.436], [3.273, 8.53, 4.829], [5.23, 8.429, 2.062], [9.33, 6.764, 10.661], [9.622, 4.068, 1.808], [0.115, 9.431, 10.331], [1.714, 3.473, 2.751], [10.363, 4.31, 5.014], [5.855, 6.243, 10.132], [0.787, 7.394, 2.406], [6.818, 9.04, 5.411], [7.842, 6.223, 6.558], [4.875, 9.662, 9.902], [6.396, 2.708, 2.666], [4.413, 6.807, 7.227], [3.983, 3.846, 5.181]]}}, "run_times": ["melt and quench on the learned potential PET-MAD-S 1.6 (with VASP's single points, to correct its pressure), 6 runs (99 to 102 atoms): 2,201 to 5,829 s each on 16 vCPUs (AMD EPYC, Intel Xeon).", "r²SCAN+rVV10 relaxation in VASP, 6 runs (99 to 102 atoms): 496 to 2,157 s each on 16 vCPUs (AMD EPYC, Intel Xeon).", "r²SCAN response to a field in VASP, 4 runs (99 to 102 atoms): 1,207 to 2,311 s each on 16 vCPUs (AMD EPYC, Intel Xeon).", "r²SCAN+rVV10 force constants in VASP, 4 runs (99 to 102 atoms): 431 to 1,086 s each on 16 vCPUs (AMD EPYC).", "r²SCAN+rVV10 elastic constants in VASP, 5 runs (99 to 102 atoms): 1,103 to 1,270 s each on 16 vCPUs (AMD EPYC, Intel Xeon).", "HSE06 levels in VASP, 4 runs (99 to 102 atoms): 248 to 405 s each on 16 vCPUs (AMD EPYC, Intel Xeon).", "r²SCAN optical spectrum in VASP, 4 runs (99 to 102 atoms): 1,316 to 2,142 s each on 16 vCPUs (AMD EPYC, Intel Xeon).", "r²SCAN+rVV10 elastic constants in VASP, with no result: 1,232 s on 16 vCPUs (AMD EPYC)."]}